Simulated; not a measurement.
{"fragment": "CH3CHO", "formula": "C2H4O", "face": "CoAl(110)", "about": "Part of a network of reactions for the thermal atomic layer deposition of CoAl on itself. The slab was cut from the crystal at rev-vdW-DF2's lattice (a = 2.839 Å), and is 6.2 Å thick, with its lowest 50% of atoms held and Al and Co outermost. It's the face that NiAl and RhAl have lowest in rev-vdW-DF2, and its surface energy is 5% above that of CoAl's own lowest, (210), at the middle of the film's range of chemical potentials. In rev-vdW-DF2's tests of this slab with Cl, CO and an adatom, a finer k-mesh than the energies' moved an energy of adsorption by up to 0.02 eV (0.8%), a wider cell (where the site was the same) by 0.006 eV (0.3%), and more held layers by 0.04 eV (1.9%), where the percentages are of those energies' mean size. The clean slab has no moment in rev-vdW-DF2, but r²SCAN+rVV10 has a magnetic state that is 41 meV an atom lower, which isn't used.", "method": "Plane-wave PAW DFT. rev-vdW-DF2 made the structures and vibrations, from starts that learned potentials proposed, and r²SCAN+rVV10, optB88-vdW and RPBE are single points on those structures. optB88-vdW is close kin to rev-vdW-DF2, so their agreement shows little, and RPBE has no dispersion, so it binds large fragments too weakly. A star marks what is adsorbed. Each fragment is alone in its cell on a clean face, where a film that grows is crowded and rough. Energies are electronic, with no zero-point energy unless they say so. The slab is Al32Co32, with its lowest 32 atoms held, in a cell of 0.91 nm² by 22.5 Å, with a dipole correction. Its k-mesh is 2×2 shifted for structures and 3×3 shifted for energies, which are extrapolated from a Gaussian smearing of 0.2 eV. Each energy had a search for lower electronic states. rev-vdW-DF2's also tested for a magnet, and the other methods have spin only where it found one. Free molecules and solids were relaxed in rev-vdW-DF2 too, in cells and meshes of their own, and each method has one cutoff for them and the slab. Atoms count as bonded within 1.22 times the sum of their covalent radii plus 0.1 Å, and hollows of different stacking aren't told apart. Wavenumbers are with the slab held still, so by the reduced mass the stretch of a bond to one of its atoms is too low, by up to about half where that atom is much the lighter.", "search": "The learned potential PET-MAD relaxed 112 starts, which were made by docking it at random sites. It then tried 64 changes to the lowest. Another learned potential relaxed 144 more starts. DFT relaxed 5 of the proposed structures.", "known_errors": ["Against 9 binding energies of H, O and small molecules on Ru, Rh and Ir, derived from measurements, the mean absolute error was 0.33 eV (29% of the mean size) in rev-vdW-DF2, 0.49 (43%) in r²SCAN+rVV10, 0.33 (29%) in optB88-vdW and 0.29 (25%) in RPBE. In rev-vdW-DF2, all of them were too strong. RPBE's error is mostly that of NH₃ and two alkanes, which it binds too weakly or not at all. In rev-vdW-DF2, 7 differences between them of over 0.2 eV (0.61 on average) were 25% off, and 100% had the right sign. So rev-vdW-DF2 missed our pass mark (0.2 eV and 25%, with differences under 50% off and 85% right in sign). Trends between faces are barely tested. No measured case had a halogen, a precursor or a large ligand, or was on Mo or a compound.", "A random 75 early fragments were searched again, about three times as hard and from another seed. In rev-vdW-DF2 that found a state over 0.1 eV lower (3% of a mean formation energy) in 6 of them, by at most 0.8 eV. The larger ones among them had had about 50 to 65 starts on PET-MAD, where later ones have 112."], "adsorption_energy_eV": {"reaction": "CH3CHO(g) → CH3CHO*", "rev-vdW-DF2": -1.52, "r²SCAN+rVV10": -1.87, "optB88-vdW": -1.44, "RPBE": -0.5, "range": "1.37 eV, 103% of their mean size (0.43 eV without RPBE)", "signs": "agree"}, "formation_energy_eV": {"reaction": "2 CH4(g) + H2O(g) → CH3CHO* + 3 H2(g)", "rev-vdW-DF2": 1.02, "r²SCAN+rVV10": 1.0, "optB88-vdW": 1.05, "RPBE": 2.21, "range": "1.21 eV, 92% of their mean size (0.05 eV without RPBE)", "signs": "agree"}, "desorption": {"about": "Whole, by detailed balance with an ideal gas, assuming that every collision sticks with no barrier, on 15 sites a nm². It may react sooner. The adsorbate's atoms vibrate harmonically on a rigid slab, with imaginary modes and those under 50 cm⁻¹ raised to that, which understates the entropy of what is loosely bound.", "°C": [200, 300, 400], "rev-vdW-DF2_zero_point_change_on_adsorbing_eV": 0.0, "free_energy_of_adsorption_at_10_Pa_eV": {"rev-vdW-DF2": [-0.19, 0.09, 0.37], "r²SCAN+rVV10": [-0.53, -0.25, 0.03], "optB88-vdW": [-0.1, 0.18, 0.46]}, "log10_rate_constant_per_s": {"rev-vdW-DF2": [2.1, 4.9, 6.8], "r²SCAN+rVV10": [-1.6, 1.9, 4.2], "optB88-vdW": [3.0, 5.6, 7.4], "range": [4.6, 3.7, 3.2]}, "unbound_at_this_structure_or_too_weakly_bound_for_a_rate_in": ["RPBE"]}, "in_rev-vdW-DF2": {"bonded": "C to 2 Co; H to 1 Co; O to 1 Al and 1 Co", "bonds_to_the_slab_Å": {"C5–Co(s)": [2.03, 2.06], "H6–Co(s)": [1.6], "O7–Al(s)": [1.91], "O7–Co(s)": [2.02]}, "own_bonds_Å": {"C1–H2": 1.1, "C1–H3": 1.1, "C1–H4": 1.1, "C1–C5": 1.52, "C5–H6": 1.26, "C5–O7": 1.38}, "bader_charge_e": -0.97, "bader_charges_e": {"C1": 0.02, "H2": 0.03, "H3": 0.01, "H4": 0.03, "C5": 0.18, "H6": -0.03, "O7": -1.22}, "work_function_eV": {"clean": 5.0, "with_it": 4.49}, "d_band_centre_of_the_bonded_atoms_when_clean_eV": -0.72, "largest_move_of_a_slab_atom_Å": 0.21, "wavenumbers_cm-1": "116 158 198 269 271 335 424 523 845 908 993 1051 1090 1351 1390 1413 1426 1766 2925 2990 3024", "poses_and_their_eV_above_it_on_the_structures_mesh": [["C to 2 Co; H to 1 Co; O to 1 Al and 1 Co", 0.0], ["C to 1 Co; O to 1 Al and 2 Co", 0.15], ["C to 1 Co; O to 1 Al and 2 Co", 0.18], ["C to 1 Co; O to 2 Al and 1 Co", 0.19]], "structure_Å": "C1 0.00 0.00 2.74; H2 0.73 0.80 2.94; H3 0.53 -0.96 2.67; H4 -0.70 -0.06 3.58; C5 -0.77 0.30 1.46; H6 -1.71 -0.52 1.46; O7 -1.29 1.58 1.45; Co(s) 0.01 1.43 -0.09; Co(s) -1.50 -0.74 -0.11; Al(s) -2.55 1.70 0.03"}, "run_times": ["a search for a fragment's poses with the learned potential PET-MAD (71 atoms): 501 s on 16 vCPUs (AMD EPYC).", "relaxations with a learned potential, and not DFT (71 atoms): 28 s on one shared H100.", "rev-vdW-DF2 relaxation of a slab, 6 runs (64 to 71 atoms): 17 to 125 s each on 16 vCPUs (AMD EPYC, Intel Xeon).", "rev-vdW-DF2 single point on a slab, with a search for lower electronic states, 3 runs (64 to 71 atoms): 11 to 323 s each on 16 vCPUs (AMD EPYC).", "r²SCAN+rVV10 single point on a slab, with a search for lower electronic states, 2 runs (64 to 71 atoms): 62 to 73 s each on 16 vCPUs (AMD EPYC).", "optB88-vdW single point on a slab, with a search for lower electronic states, 2 runs (64 to 71 atoms): 23 to 33 s each on 16 vCPUs (AMD EPYC).", "RPBE single point on a slab, with a search for lower electronic states, 2 runs (64 to 71 atoms): 15 to 21 s each on 16 vCPUs (AMD EPYC).", "rev-vdW-DF2 force constants of an adsorbate by finite differences in the DFT code, 2 runs (71 atoms): 133 to 182 s each on 16 vCPUs (AMD EPYC)."]}